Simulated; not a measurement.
{"formula": "Ba3Nb16O23", "space_group": "Cmmm", "property": "Bader charges", "method": {"name": "r²SCAN, with Bader's analysis of the density", "program": "our DFT code", "known_error": "In our tests on over 100 crystals, our DFT code's and VASP's mean charges of an element differed by 0.01 e in the median, and by about 0.3 e at most, in perchlorates, where our DFT code's match a calculation with all the electrons."}, "notes": ["Sites are numbered by element in the order of the structure's list, and are given only where an element's atoms differ by 0.05 e or more.", "A Bader charge is not an oxidation state: in a salt it's usually smaller, and in an alloy it also counts how the atoms share the space.", "Our own script averages the atoms' charges, and gives any maximum of the density on a bond between two like atoms of a non-metal or metalloid to those atoms.", "Electrons between the atoms, as in an electride, count as an atom's unless the density has a maximum there."], "values": {"mean_charges_e": {"Ba": 1.62, "Nb": 1.58, "O": -1.31}, "charges_of_unlike_sites_e": {"Nb1": 1.34, "Nb2": 1.37, "Nb3": 1.29, "Nb4": 1.78, "Nb5": 1.87, "O1": -1.32, "O2": -1.32, "O3": -1.32, "O4": -1.32, "O5": -1.34, "O6": -1.31, "O7": -1.27, "O8": -1.31, "O9": -1.31}, "mean_basin_volumes_Å3": {"Ba": 22.2, "Nb": 12.5, "O": 12.1}}, "structure": {"cell": {"a": 12.493, "b": 20.962, "c": 4.167}, "sites": [["Ba", "2a", 0, 0, 0], ["Ba", "4i", 0, 0.201, 0], ["Nb", "4h", 0.3274, 0, 0.5], ["Nb", "4j", 0, 0.3989, 0.5], ["Nb", "8p", 0.1711, 0.3982, 0], ["Nb", "8q", 0.1667, 0.3048, 0.5], ["Nb", "8q", 0.169, 0.101, 0.5], ["O", "2c", 0.5, 0, 0.5], ["O", "4g", 0.334, 0, 0], ["O", "4h", 0.1596, 0, 0.5], ["O", "4i", 0, 0.4035, 0], ["O", "4j", 0, 0.1032, 0.5], ["O", "4j", 0, 0.2987, 0.5], ["O", "8p", 0.1598, 0.3005, 0], ["O", "8p", 0.1615, 0.0993, 0], ["O", "8q", 0.1665, 0.1996, 0.5]], "relaxed_in": "r²SCAN", "starting_structure": "a calculated one from the Materials Project"}, "ground_state": {"method": "r²SCAN", "program": "our DFT code", "energy_above_hull_meV_per_atom": 0, "magnetic_order": "none"}, "run_times": {"this_property": ["Our DFT code, r²SCAN single point with Bader charges (42 atoms, 160 k-points): 21 s on 16 vCPUs (AMD EPYC)."]}}